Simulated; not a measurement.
{"formula": "Ti6PdBi2", "space_group": "P-62m", "property": "orbital make-up of the electronic states", "method": {"name": "r²SCAN, with Löwdin's projections of the states", "program": "our DFT code", "known_error": "In our tests on 61 crystals, our DFT code and VASP agreed within 0.05 eV on a centre and 1 point on a share nine times in ten, but another choice of orbitals often changes a share by 10 to 60% of itself, and typically moves a centre by 0.1 eV, or by 0.3 for an early metal's d and 0.7 for a metal's p."}, "notes": ["Our DFT code projects the states on free atoms' orbitals, made orthogonal by Löwdin's method, and our own script averages over energy, so counts and shares are approximate.", "A shell's centre is the mean energy of the middle 80% of its filled states, over all its element's atoms, and its marks are the means around their 10% and 90% points. Its count includes its share of the bonds, so a formally empty shell has one too.", "Energies are from the Fermi level, and states are counted down to −12 eV, or −17 for Ti 3d, Bi 6s and Bi 6p. A shell may have gaps between its marks, so its centre is a mean and needn't be a level. Weight in a distant band can pull a mark far out, and the centre too.", "Densities of states are of both spins, and are converged to about 5%, except beside narrow peaks and in dips. Those at the Fermi level are averaged over about 0.1 eV, so beside a steep edge they take in its tail.", "The rest of the states lies in shells that aren't named, such as most elements' outer s, or in no orbital, as between the atoms. Most metals' empty p shells aren't projected on, so their neighbours' counts and shares take in part of that weight.", "These states are calculated without spin–orbit coupling, which would split Bi 6p."], "caution": "The crystal's structure or ground state is in some doubt; see the notes after the results.", "values": {"filled_shells": {"Ti 3d": {"electrons_per_atom": 2.9, "centre_eV": -1.46, "lower_mark_eV": -4.3, "upper_mark_eV": -0.4}, "Pd 4d": {"electrons_per_atom": 9.0, "centre_eV": -4.47, "lower_mark_eV": -5.0, "upper_mark_eV": -3.7}, "Bi 6s": {"electrons_per_atom": 1.6, "centre_eV": -12.05, "lower_mark_eV": -12.8, "upper_mark_eV": -9.3}, "Bi 6p": {"electrons_per_atom": 3.8, "centre_eV": -3.83, "lower_mark_eV": -5.5, "upper_mark_eV": -1.7}}, "states_at_the_fermi_level_per_eV_per_atom": 0.66, "mean_states_per_eV_per_atom_in_ranges_from_the_fermi_level": {"−1.5 to 0 eV": 1.09, "−0.3 to 0 eV": 0.56, "0 to 0.3 eV": 1.04, "0 to 1.5 eV": 1.26}, "shares_at_the_fermi_level_percent": {"Ti 3d": 90, "Pd 4d": 2, "Bi 6p": 1, "the rest": 6}, "states_at_the_fermi_level_per_eV_per_atom_of_its_element": {"Ti 3d": 0.89, "Pd 4d": 0.13, "Bi 6s": 0.004, "Bi 6p": 0.043}}, "structure": {"cell": {"a": 7.453, "c": 3.554}, "sites": [["Ti", "3f", 0.3906, 0, 0], ["Ti", "3g", 0.7549, 0, 0.5], ["Pd", "1a", 0, 0, 0], ["Bi", "2d", "1/3", "2/3", 0.5]], "relaxed_in": "r²SCAN", "starting_structure": "a calculated one from the Open Quantum Materials Database"}, "ground_state": {"method": "r²SCAN", "program": "our DFT code", "energy_above_hull_meV_per_atom": 82, "magnetic_order": "antiferromagnetic"}, "notes_on_the_results": {"notes": ["Within 1.5 eV of the Fermi level the density of states, per eV and atom and averaged over about 0.1 eV, is highest (1.64) at the upper end of that range. Within 1.5 eV of the Fermi level it is lowest (0.53) at −0.10 eV.", "The remaining notes are on the crystal's structure and ground state.", "Only some starts reach its moments, and DFT often gives such a metal moments that the real one lacks, so this one's may not be real.", "In its magnetic order, a distortion strains the crystal by up to 0.6% and shifts atoms by up to 0.02 Å, which is averaged out in the structure that is given."]}, "run_times": {"this_property": ["Our DFT code, r²SCAN single point with density of states (18 atoms, 6×6×6 k-mesh, 11×11×11 k-mesh for the density of states, spin-polarised): 3.7 min on 16 vCPUs (AMD EPYC)."]}}